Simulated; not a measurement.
{"formula": "La2PdAuZn4", "space_group": "Amm2", "property": "Mössbauer parameters", "of": {"nucleus": "197Au"}, "method": {"name": "r²SCAN", "program": "dft", "known_error": "Those of linear gold(I) were 11 to 38% too small, and those of square-planar gold(III) up to 1.9 mm/s off, most of all where the measured one is near zero."}, "notes": ["Spin–orbit coupling is left out, which can move the gradients at and beside Au. In our tests it moved some heavy elements' by next to nothing, and Bi's in Bi₂Se₃ by over half.", "The line was fitted to shifts from −1.47 to +2.45 mm/s, so one outside that range may be further off."], "structure": {"cell": {"a": 7.049, "b": 4.561, "c": 10.046}, "sites": [["La", "2a", 0, 0, 0], ["La", "2b", 0.5, 0, 0.1669], ["Pd", "2a", 0, 0, 0.2859], ["Au", "2b", 0.5, 0, 0.8728], ["Zn", "4c", 0.1832, 0, 0.7115], ["Zn", "4c", 0.3095, 0, 0.45]], "relaxed_in": "r²SCAN", "starting_structure": "a calculated one from the Open Quantum Materials Database"}, "values": {"sites": {"Au": {"isomer_shift_mm_per_s": null, "quadrupole_splitting_mm_per_s": 3.59, "Vzz_1e21_V_per_m2": 33.5, "asymmetry": 0.26, "Vzz_axis": "along c (towards a neighbouring La)"}}}, "ground_state": {"method": "r²SCAN", "program": "dft", "energy_above_hull_meV_per_atom": 25, "magnetic_order": "none"}, "notes_on_the_results": {"notes": ["The parameters are for atoms at rest. Velocities are for the γ ray of 77.3 keV. The splitting has the sign of eQVzz, for the ground level's tabulated quadrupole moment Q of +547 mb (Stone, IAEA, INDC(NDS)-0833, 2021).", "At Au the isomer shift comes out as +5.29 mm/s.", "By Löwdin's projections in the DFT code, Au's d orbitals hold 9.64 electrons, and dxy + dx²−y² − (dxz + dyz)/2 − dz² is +0.04, with z along the axis of Vzz. These counts move charge from anions to cations, so they compare only between sites with like neighbours, and to about 0.03 electron. A positive imbalance makes Vzz more positive, but uneven p orbitals, which aren't counted, often outweigh it.", "The isomer shift is against a source in Pt, from the density at the nucleus by a straight line that is fitted to the measured shifts of 12 sites. It misses those by nearly a fifth of their range, so the shift isn't given as a value."]}, "run_times": {"this_property": ["r²SCAN single point with electric field gradients (8 atoms, 2,700 k-points): 2.1 min on 4 vCPUs (Intel Xeon).", "r²SCAN single point with electric field gradients on a coarser k-mesh as a check (8 atoms, 1,344 k-points): 73 s on 4 vCPUs (Intel Xeon).", "r²SCAN single point (8 atoms, 576 k-points): 45 s on 4 vCPUs (AMD EPYC).", "Together these used 16 vCPU-minutes."]}}